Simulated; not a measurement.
{"formula": "Rb3HClF", "space_group": "P2_1/m", "property": "Bader charges", "method": {"name": "r²SCAN+rVV10, with Bader's analysis of the density", "program": "our DFT code", "known_error": "In our tests on over 100 crystals, our DFT code's and VASP's mean charges of an element differed by 0.01 e in the median, and by about 0.3 e at most, in perchlorates, where our DFT code's match a calculation with all the electrons."}, "notes": ["Sites are numbered by element in the order of the structure's list, and are given only where an element's atoms differ by 0.05 e or more.", "A Bader charge is not an oxidation state: in a salt it's usually smaller, and in an alloy it also counts how the atoms share the space.", "Our own script averages the atoms' charges, and gives any maximum of the density on a bond between two like atoms of a non-metal or metalloid to those atoms.", "The remaining notes are on the crystal's structure and ground state.", "The gap in r²SCAN+rVV10 is typically 20 to 30% too narrow, by our tests."], "structure": {"cell": {"a": 7.403, "b": 4.272, "c": 10.901, "beta": 102.38}, "sites": [["Rb", "2e", 0.0377, 0.25, 0.1613], ["Rb", "2e", 0.2209, 0.25, 0.5164], ["Rb", "2e", 0.5637, 0.25, 0.1655], ["H", "2e", 0.2368, 0.25, 0.9489], ["Cl", "2e", 0.653, 0.25, 0.6884], ["F", "2e", 0.8709, 0.25, 0.3572]], "relaxed_in": "r²SCAN+rVV10", "starting_structure": "a calculated one from the Alexandria database"}, "values": {"mean_charges_e": {"Rb": 0.84, "H": -0.78, "Cl": -0.85, "F": -0.88}, "charges_of_unlike_sites_e": {"Rb1": 0.82, "Rb2": 0.87, "Rb3": 0.82}, "mean_basin_volumes_Å3": {"Rb": 28.7, "H": 22.6, "Cl": 38.3, "F": 19.4}}, "ground_state": {"method": "r²SCAN+rVV10", "program": "our DFT code", "energy_above_hull_meV_per_atom": 28, "magnetic_order": "none"}, "run_times": {"this_property": ["Our DFT code, r²SCAN+rVV10 single point with Bader charges (12 atoms, 120 k-points): 12 s on 16 vCPUs (Intel Xeon)."]}}